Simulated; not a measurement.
{"formula": "TiPtGa", "space_group": "Cm", "property": "Bader charges", "method": {"name": "r²SCAN, with Bader's analysis of the density", "program": "our DFT code", "known_error": "In our tests on over 100 crystals, our DFT code's and VASP's mean charges of an element differed by 0.01 e in the median, and by about 0.3 e at most, in perchlorates, where our DFT code's match a calculation with all the electrons."}, "notes": ["A Bader charge is not an oxidation state: in a salt it's usually smaller, and in an alloy it also counts how the atoms share the space.", "Our own script averages the atoms' charges, and gives any maximum of the density on a bond between two like atoms of a non-metal or metalloid to those atoms.", "The values leave out spin–orbit coupling.", "The remaining notes are on the crystal's structure and ground state.", "In an intermetallic compound, boride, carbide or silicide of a transition metal, the gap in r²SCAN can be too wide as well as too narrow."], "caution": "The crystal's structure or ground state is in some doubt; see the notes after the results.", "structure": {"cell": {"a": 7.459, "b": 4.39, "c": 7.166, "beta": 119.65}, "sites": [["Ti", "2a", 0, 0, 0], ["Ti", "2a", 0.0955, 0, 0.5068], ["Pt", "2a", 0.2926, 0, 0.9114], ["Pt", "2a", 0.3539, 0, 0.3571], ["Ga", "2a", 0.5608, 0, 0.7706], ["Ga", "2a", 0.6536, 0, 0.2804]], "relaxed_in": "r²SCAN", "starting_structure": "a calculated one from the Alexandria database"}, "values": {"mean_charges_e": {"Ti": 1.54, "Pt": -1.78, "Ga": 0.23}, "mean_basin_volumes_Å3": {"Ti": 10.5, "Pt": 24.9, "Ga": 15.7}}, "ground_state": {"method": "r²SCAN", "program": "our DFT code", "energy_above_hull_meV_per_atom": 22, "magnetic_order": "none"}, "notes_on_the_results": {"notes": ["The remaining notes are on the crystal's structure and ground state.", "The crystal lies 22 meV per atom above another structure of this formula, one built by analogy with a form of HfPtGa, in space group P-62c."]}, "run_times": {"this_property": ["Our DFT code, r²SCAN single point with Bader charges (6 atoms, 360 k-points): 48 s on 4 vCPUs (Intel Xeon)."]}}